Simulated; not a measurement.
{"formula": "SrAg11Zn", "space_group": "C2/m", "property": "orbital make-up of the electronic states", "method": {"name": "r²SCAN, with Löwdin's projections of the states", "program": "our DFT code", "known_error": "In our tests on 61 crystals, our DFT code and VASP agreed within 0.05 eV on a centre and 1 point on a share nine times in ten, but another choice of orbitals often changes a share by 10 to 60% of itself, and typically moves a centre by 0.1 eV, or by 0.3 for an early metal's d and 0.7 for a metal's p."}, "notes": ["Our DFT code projects the states on free atoms' orbitals, made orthogonal by Löwdin's method, and our own script averages over energy, so counts and shares are approximate.", "A shell's centre is the mean energy of the middle 80% of its filled states, over all its element's atoms, and its marks are the means around their 10% and 90% points. Its count includes its share of the bonds, so a formally empty shell has one too.", "In our tests against measurement (in arXiv:1505.05245 and arXiv:2007.11150), r²SCAN put the d states of Zn and Cd 1.6 to 3.2 eV too high.", "Energies are from the Fermi level, and states are counted down to −12 eV, or −17 for Zn 3d. A shell may have gaps between its marks, so its centre is a mean and needn't be a level. Weight in a distant band can pull a mark far out, and the centre too.", "Densities of states are of both spins, and are converged to about 5%, except beside narrow peaks and in dips. Those at the Fermi level are averaged over about 0.1 eV, so beside a steep edge they take in its tail.", "The empty d shell of Sr is projected on for the shares, and not for the counts.", "The d shell of Sr is wide enough to take in part of the neighbours' states, so its weight at the Fermi level can be too high."], "caution": "Some of these results are doubtful; see the notes after them.", "values": {"filled_shells": {"Ag 4d": {"electrons_per_atom": 9.9, "centre_eV": -4.84, "lower_mark_eV": -6.1, "upper_mark_eV": -3.6}, "Zn 3d": {"electrons_per_atom": 10.0, "centre_eV": -7.64, "lower_mark_eV": -7.8, "upper_mark_eV": -6.8}}, "states_at_the_fermi_level_per_eV_per_atom": 0.29, "mean_states_per_eV_per_atom_in_ranges_from_the_fermi_level": {"−1.5 to 0 eV": 0.27, "−0.3 to 0 eV": 0.29, "0 to 0.3 eV": 0.29, "0 to 1.5 eV": 0.33}, "shares_at_the_fermi_level_percent": {"Sr 4d": 13, "Ag 4d": 11, "the rest": 76}, "states_at_the_fermi_level_per_eV_per_atom_of_its_element": {"Sr 4d": 0.49, "Ag 4d": 0.038, "Zn 3d": 0.006}}, "structure": {"cell": {"a": 5.435, "b": 13.424, "c": 7.188, "beta": 109.72}, "sites": [["Sr", "2a", 0, 0, 0], ["Ag", "2c", 0, 0, 0.5], ["Ag", "4e", 0.25, 0.25, 0], ["Ag", "8j", 0.0986, 0.3908, 0.2272], ["Ag", "8j", 0.1619, 0.1773, 0.3538], ["Zn", "2d", 0, 0.5, 0.5]], "relaxed_in": "r²SCAN", "starting_structure": "a calculated one from the Alexandria database"}, "ground_state": {"method": "r²SCAN", "program": "our DFT code", "energy_above_hull_meV_per_atom": 12, "magnetic_order": "none"}, "notes_on_the_results": {"notes": ["Within 1.5 eV of the Fermi level the density of states, per eV and atom and averaged over about 0.1 eV, is highest (0.36) at +0.90 eV. Within 1.5 eV of the Fermi level it is lowest (0.23) at the lower end of that range.", "The rest of the states lies in shells that aren't named, such as most elements' outer s, or in no orbital, as between the atoms. At the Fermi level it is so large that the named shells are a poor description. Most metals' empty p shells aren't projected on, so their neighbours' counts and shares take in part of that weight."]}, "run_times": {"this_property": ["Our DFT code, r²SCAN single point with density of states, 2 runs (13 atoms, 384 k-points, 1,960-point k-mesh for the density of states): 70 to 89 s each on 16 vCPUs (AMD EPYC).", "Of these, the runs added for the analysis of the shells (methods run: r²SCAN) used 24 vCPU-minutes.", "Of these, the runs added for the analysis of the Fermi level (methods run: r²SCAN) used 19 vCPU-minutes.", "A calculation may also rest on runs that weren't added for it."]}}